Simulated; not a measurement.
{"formula": "Ba3Bi4O12", "space_group": "Im-3m", "property": "surface energy and work function", "of": {"face": "(1 1 0)", "terminations": ["BaBi2O2, with 4 O at 1.58 Å beneath it as cut", "4 O, with O at 1.31 Å beneath it as cut"]}, "method": {"name": "r²SCAN on a slab", "program": "dft", "known_error": "In our r²SCAN tests, work functions were 0.2 eV too low on average and up to 0.7 (37 faces of 16 crystals), and five elements' mean surface energies within 21% of measurement; compounds' are untested."}, "notes": ["The surface stress is rough: in our test on one face of a metal, it went from 0.8 to 1.9 N/m with the mesh and the thickness.", "The cut breaks 13.5 Ba–O (2.89 to 3.03 Å) and 7.7 Bi–O (2.14 Å) bonds per nm², for the two new faces together.", "The slab's two sides differ, so its energy and stress are their means, and any pair of numbers is in the order of the terminations.", "The slab is bare and stoichiometric. A learned potential (PET-OMat) chose its cut and starting positions, from which r²SCAN relaxed it, with its middle held. A reconstruction may have been missed, and no other thickness was tried.", "The values leave out spin–orbit coupling."], "caution": "The crystal's structure or ground state is in some doubt; see the notes after the results.", "structure": {"cell": {"a": 8.556}, "sites": [["Ba", "6b", 0, 0.5, 0.5], ["Bi", "8c", 0.25, 0.25, 0.25], ["O", "24h", 0, 0.2612, 0.2612]], "relaxed_in": "r²SCAN", "starting_structure": "a calculated one from the Alexandria database", "slab": {"atoms": 38, "thickness_A": 12.1, "surface_cell": {"a": 7.41, "b": 7.41, "gamma": 109.5}}}, "values": {"mean_surface_energy_J_per_m2": 1.24, "work_function_eV": [3.59, 7.59], "mean_tensile_surface_stress_averaged_over_directions_N_per_m": -0.1, "outer_atoms_move_out_from_slab_middle_A": [{"O": 0.33, "Ba": -0.24, "Bi": 0.1}, {"O": -0.17}]}, "ground_state": {"method": "r²SCAN", "program": "dft", "energy_above_hull_meV_per_atom": 21, "magnetic_order": "none"}, "notes_on_the_results": {"notes": ["Another cut of this face gives 1.02 J/m², as the mean of its two sides.", "Another cut of this face gives 1.18 J/m².", "The remaining notes are on the crystal's structure and ground state.", "The crystal's relaxation began in space group Im-3 with 19 atoms in the primitive cell, and ended within 0.03 Å of the higher symmetry of space group Im-3m.", "By the formula's charges, its Bi has a partly filled s shell, so in the real crystal those ions may split into two valences and open a gap. In our tests BaBiO₃, SrBiO₃ and BiO₂ were metals with one Bi site, but had gaps in lower forms with two."]}, "run_times": {"this_property": ["The learned potential PET-OMat, first guess at the structure, which DFT may not use (19 atoms): 8 s on 4 vCPUs (Intel Xeon).", "The learned potential PET-OMat, screening and relaxations of candidate slabs, 4 runs: from 71 s (at most 112 atoms, 1 face) to 6.5 min (at most 112 atoms, 6 faces) on 16 vCPUs (AMD EPYC), summing to 12 min.", "r²SCAN relaxation in a fixed cell, 6 runs (cell with vacuum): from 32 s (38 atoms, 25 k-points, 6 steps) to 8.8 min (76 atoms, 15 k-points, 7 steps) on 16 vCPUs, summing to 15 min.", "r²SCAN single point, 9 runs: from 33 s (19 atoms, 672 k-points) to 3.1 min (38 atoms, 64 k-points, cell with vacuum) on 16 vCPUs, summing to 15 min.", "r²SCAN single point with band energies (76 atoms, 28 k-points, bands at 17 k-points, cell with vacuum): 10 min on 16 vCPUs (Intel Xeon).", "Together these used 14 vCPU-hours.", "These runs were for 6 cuts of its faces together."]}}